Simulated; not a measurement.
{"formula": "Sr(NO3)2", "space_group": "Pa-3", "property": "the elastic constants, and the bulk, shear and Young's moduli, in a hybrid", "method": {"name": "small strains in a hybrid, starting from the crystal as relaxed in r²SCANh", "program": "dft", "run_in": "r²SCANh", "as_run": ["The DFT code strained the relaxed crystal in r²SCANh. Its stresses are corrected for a coarse k-mesh by runs of r²SCAN."], "in_general": "The crystal is strained slightly along each independent direction, in the hybrid that relaxed it and its own magnetic order. Each cell's atoms are relaxed on a coarse k-mesh, and r²SCAN's change of stress on a fine one corrects for that, except in a magnetic or correlated insulator, or where a strain nearly closes r²SCAN's gap. The moduli are Hill's means at 0 K. The DFT code relaxes the crystal and each strained cell's atoms, and gives the stresses. Our own scripts combine them and fit the constants."}, "notes": ["The DFT code strained the relaxed crystal in r²SCANh. Its stresses are corrected for a coarse k-mesh by runs of r²SCAN."], "structure": {"cell": {"a": 7.761}, "sites": [["Sr", "4a", 0, 0, 0], ["N", "8c", 0.3409, 0.3409, 0.3409], ["O", "24d", 0.0283, 0.7299, 0.7809]], "relaxed_in": "r²SCANh", "starting_structure": "a measured one from the Crystallography Open Database"}, "values": {"bulk_modulus_in_GPa": 37, "shear_modulus_in_GPa": 14, "Young's_modulus_in_GPa": 37}, "notes_on_the_results": {"notes": ["Elastic constants in GPa (atoms relaxed under strains of about 1%): C₁₁ = 48.1, C₁₂ = 31.4, C₄₄ = 19.2.", "A polycrystal, by Hill's mean: bulk modulus 37.0 GPa, shear modulus 13.7 GPa, Young's modulus 36.6 GPa, Poisson's ratio 0.33.", "Held at the hybrid's lattice and not its own, and with its atoms relaxed, r²SCAN gives a bulk modulus of 37.8 GPa and a shear modulus of 14.1 GPa."]}, "run_times": {"this_calculation": ["r²SCAN relaxation in a fixed cell for the elastic constants, 3 runs (36 atoms, 54 k-points): from 9 s (4 steps) to 45 s (6 steps) on 16 vCPUs (AMD EPYC), summing to 74 s.", "r²SCANh relaxation in a fixed cell for the elastic constants, 2 runs (36 atoms, 2×2×2 k-mesh, 4 steps): 28 to 38 s each on 16 vCPUs (AMD EPYC).", "r²SCAN single point for the elastic constants, 2 runs (36 atoms, 2×2×2 k-mesh): 12 s each on 4 vCPUs (AMD EPYC).", "r²SCAN single point for the elastic constants, 2 runs (36 atoms, 54 k-points): 9 to 17 s each on 16 vCPUs (AMD EPYC).", "Together these used 46 vCPU-minutes."]}}